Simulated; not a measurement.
{"formula": "TaCo", "space_group": "Pnma", "property": "magnetic ordering temperature, exchange couplings and magnons", "method": {"name": "r²SCAN linear response, with a classical Monte Carlo", "program": "The DFT code and UppASD 6.0.2"}, "notes": ["The spins are turned slightly, with all the electrons free to relax, and the energy is mapped on E = −Σ J e·e over pairs of unit vectors, so a positive J favours parallel spins.", "The Curie–Weiss temperature is much rougher than an ordering temperature, and can have the wrong sign where couplings compete.", "A coupling's neighbours are the number of such pairs that an atom of its first site has, on average.", "The values leave out spin–orbit coupling.", "The remaining notes are on the crystal's structure and ground state.", "r²SCAN puts the magnetic metals Cr, Fe and Co too low in energy beside many of their compounds, so one that has been made can seem unstable, most of all where that element is among its competing phases.", "r²SCAN can give a metal moments that are too large, or that the real one lacks, and can choose the wrong order."], "caution": "Some of these results are doubtful; see the notes after them.", "values": {"neel_temperature_K": 325, "mean_field_temperature_K": 410, "curie_weiss_temperature_K": -515, "model_keeps_the_order": true, "magnon_bandwidth_meV": 335, "fastest_magnon_speed_km_per_s": 140, "mean_spins_with_what_they_induce_μB": {"Co": 0.66}, "chief_couplings": [{"pair": "Co–Co", "distance_Å": 2.64, "neighbours": 2, "spins": "opposed", "J_meV": -20.8}, {"pair": "Co–Co", "distance_Å": 2.9, "neighbours": 2, "spins": "parallel", "J_meV": -2.2}, {"pair": "Co–Co", "distance_Å": 3.87, "neighbours": 4, "spins": "opposed", "J_meV": -14.5}, {"pair": "Co–Co", "distance_Å": 4.13, "neighbours": 2, "spins": "parallel", "J_meV": -0.6}, {"pair": "Co–Co", "distance_Å": 4.19, "neighbours": 2, "spins": "opposed", "J_meV": -1.8}, {"pair": "Co–Co", "distance_Å": 5.04, "neighbours": 4, "spins": "parallel", "J_meV": -1.5}, {"pair": "Co–Co", "distance_Å": 5.4, "neighbours": 2, "spins": "opposed", "J_meV": 1.8}, {"pair": "Co–Co", "distance_Å": 5.4, "neighbours": 2, "spins": "parallel", "J_meV": 1.2}, {"pair": "Co–Co", "distance_Å": 6.31, "neighbours": 2, "spins": "opposed", "J_meV": -2.3}]}, "structure": {"cell": {"a": 5.403, "b": 4.128, "c": 5.1}, "sites": [["Ta", "4c", 0.1627, 0.25, 0.1316], ["Co", "4c", 0.06, 0.25, 0.6478]], "relaxed_in": "r²SCAN", "starting_structure": "a calculated one from the Alexandria database"}, "ground_state": {"method": "r²SCAN", "program": "dft", "energy_above_hull_meV_per_atom": 69, "magnetic_order": "antiferromagnetic"}, "notes_on_the_results": {"notes": ["The state that began with all its spins parallel has lost its moments, and lies 27 meV per spin above this order in r²SCAN, which is far less than parallel spins do in the model. So its spins don't follow the model, and none of these values can be relied on.", "In this calculation it is a metal.", "All of one atom's couplings add up to: Co +106 meV. In such a sum each counts as positive where it favours this order. The model fades them out between 12 and 24 Å, and each sum is of the faded ones, though the chief couplings are given whole. In the model, parallel spins lie 120 meV per spin above this order, with the structure held.", "In the model this order is stable against every small turn, so no spiral, canting or other order lies lower.", "Moments this small change their size as they turn, which the model leaves out, so the temperatures may be wrong by a factor of two or more.", "The magnons are from linear spin-wave theory without anisotropy. The higher magnons would be broadened by the electrons' spin flips. The model holds these small moments at a fixed size, so its magnons may be far off.", "The response is on a k-mesh of 900 points, with a smearing of 0.1 eV.", "A metal's distant couplings converge slowly. In our test on 142 metals of up to 16 atoms, by the force theorem, a k-mesh 1.5 times as fine, with the couplings faded out by 36 Å, changed the mean-field temperature by a median 1%. It changed those stiffnesses and magnon speeds that we would give as values by a median 3%, and one in ten by over 14%, and it reversed the order's stability against small turns in 9 of the metals.", "The remaining notes are on the crystal's structure and ground state.", "The crystal lies 69 meV per atom above another structure of this formula, one built by analogy with a form of TaIr, in space group Pm-3m."]}, "run_times": {"this_property": ["r²SCAN single point (8 atoms, 120 k-points, spin-polarised, light settings): 17 s on 4 vCPUs (Intel Xeon).", "r²SCAN single point with exchange couplings (8 atoms, 900 k-points, spin-polarised): 16 min on 16 vCPUs (Intel Xeon).", "UppASD, classical Heisenberg Monte Carlo temperature scan with the model's ground state and spin waves (4 spins and 4,092 couplings per cell, supercells of some thousands of spins): 7.3 min on 4 vCPUs (AMD EPYC).", "Together these used 4.8 vCPU-hours."]}}